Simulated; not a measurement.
{"formula": "SrIn2Se4", "space_group": "Fddd", "property": "point defect", "of": {"defect": "Se vacancy", "site": ["Se", "32h", 0.0014, 0.0901, 0.4999]}, "method": {"name": "HSE06 supercell at one k-point, with the atoms held where r²SCAN+rVV10 left them after a search in PBEsol, and corrected for its size", "program": "VASP 6.6.1, with our DFT code for the band gap and the permittivities, and pydefect 0.10.1 for the correction", "known_error": "Seven anion vacancies' levels were 0.5 eV from measured ones on average."}, "notes": ["Charges from +2 to −2 were calculated, in a supercell of 56 atoms whose images lie 12.9 Å apart. There, at one mean-value k-point, away from Γ, VASP relaxed 16 defect structures with PBEsol, and then, with r²SCAN+rVV10, the best at each charge that the defect held. A relaxation stops, often at its first step in the second functional, once it is predicted to gain under 4 meV more in the first or 8 meV in the second, and that gain is counted. One that runs out of steps may have up to 50 meV left. The size correction (after Kumagai and Oba) uses a static permittivity of 8.7 to 11.7 by axis. Of three sites it is on the one that is lowest at a charge of +2, by 0.34 and 0.61 eV in PBEsol. Its other charges were started only there, and on another site its levels may differ. Of the four sites that Se has, only three were calculated.", "Only the nearest neighbours are listed, so longer bonds may be left out.", "The remaining notes are on the crystal's structure and ground state.", "The gap in r²SCAN+rVV10 is typically 20 to 30% too narrow, by our tests."], "caution": "Some of these results are doubtful; see the notes after them.", "values": {"host_band_gap_eV": 2.55, "stable_charges": [2, 0, -1], "further_charges_may_be_stable": true, "transition_levels": [{"charges": "+2/0", "above_valence_band_eV": 1.26, "below_conduction_band_eV": 1.29}, {"charges": "0/-1", "above_valence_band_eV": 2.51, "below_conduction_band_eV": 0.04}]}, "structure": {"origin_choice": 2, "cell": {"a": 13.551, "b": 21.907, "c": 21.977}, "sites": [["Sr", "8a", 0.125, 0.125, 0.125], ["Sr", "8b", 0.125, 0.125, 0.625], ["Sr", "16f", 0.125, 0.3722, 0.125], ["In", "32h", 0.0883, 0.0001, 0.9458], ["In", "32h", 0.1248, 0.2506, 0.4888], ["Se", "32h", 0.0014, 0.0901, 0.4999], ["Se", "32h", 0.0012, 0.3409, 0.2498], ["Se", "32h", 0.0094, 0.0014, 0.1577], ["Se", "32h", 0.0178, 0.2514, 0.5889]], "relaxed_in": "r²SCAN+rVV10", "starting_structure": "a calculated one from the Materials Project"}, "ground_state": {"method": "r²SCAN+rVV10", "program": "our DFT code", "energy_above_hull_meV_per_atom": 0, "magnetic_order": "none"}, "notes_on_the_results": {"notes": ["VASP then ran HSE06 on five of the defect's structures and on the perfect cell, with the atoms held. Those are the states that were stable in r²SCAN or might become so, and the hybrid hasn't tested any other charge. The valence-band top is the perfect cell's highest level, moved by r²SCAN's step from its k-point to the true top, and the gap of 2.6 eV is HSE06's by our DFT code.", "As the Fermi level rises through the gap, the defect's charge seems to go from +2 to 0, then −1. (+2/0) lies 1.26 eV above the valence-band top and 1.29 eV below the conduction-band bottom. It takes more than one electron at once (negative U), and there the charge +1 lies 0.35 eV higher. (0/−1) lies 2.51 eV above the valence-band top and 0.04 eV below the conduction-band bottom.", "Counting from the valence-band top, the study from r²SCAN+rVV10's energies, in the same gap, has (+2/0) at 1.11 eV; (0/−1) at 2.36 eV.", "At a charge of +2, one In atom nearby moves 1.0 Å away from the site, and then has 4 Se at 2.48 to 2.87 Å, while one other In atom moves 1.0 Å away from the site. At a charge of 0, its 2 nearest In (at first 2.61 Å away) move about 0.25 Å inwards. At a charge of −1, with one unpaired electron and 52% of the atoms' spin on two In, its 2 nearest In (at first 2.61 Å away) move about 0.4 Å inwards.", "The study in r²SCAN has these doubts, which the hybrid hasn't tested. A separate search, for the crystal's doping limits, found this defect lower, with a formation energy at the valence-band top of 3.49 eV at a charge of −1 and 5.99 eV at −2, though perhaps on another site. So a stable charge or a level may be missing or wrong here.", "The level (0/−1) lies so near the conduction-band bottom that the charge −1 may not be stable. HSE06 often makes so wide a gap too narrow, by a few tenths of an eV or, in the widest, by over 2 eV, so levels may lie further from one edge or both than is given, and one just inside the true gap may be missed."]}, "run_times": {"this_property": ["Our DFT code, r²SCAN single point, 2 runs (56 atoms): 53 s (2×2×2 k-mesh) and 74 s (3×3×3 k-mesh) on 4 vCPUs (Intel Xeon 6975P-C).", "Our DFT code, r²SCAN single point with band energies, 3 runs (56 atoms): from 82 s (3×3×3 k-mesh, bands at 4 k-points) to 6.0 min (2×2×2 k-mesh, bands at 12 k-points) on 4 vCPUs, summing to 11 min.", "Our DFT code, HSE06 single point with band energies (56 atoms, 4 k-points, bands at 2 k-points): 10 min on 32 vCPUs (AMD EPYC).", "Our DFT code, r²SCAN DFPT Γ-point phonons, permittivity and Born charges with their ground state (56 atoms, 16 k-points, further k-points of its own for the field's response): 14 min on 16 vCPUs (AMD EPYC).", "pydefect, finite-size charge corrections, 20 runs: 1 to 2 s each on 4 vCPUs, summing to 39 s.", "Its runs, timed or not, include those on the perfect crystal, and the semilocal search for the defect's structures."]}}